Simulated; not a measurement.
{"material": "amorphous SiO₂/largely crystalline HfO₂ with an oxide layer of 75% Th and 25% Mg", "family": "dipole layers between amorphous silica and largely crystalline hafnia", "design": {"dopant": "Th", "codopant": "Mg", "share": 25}, "added_cations_1e14_per_cm2": {"Mg": 1.81, "Th": 5.44}, "method": "Learned potentials made this structure. NEP89 quenched the two films, and PET-MAD relaxed them, and then, with every mass set to 25 u, melted the middle of the stack at 5000 K, held it at 3200 K for 4.5 ps, cooled it to 1400 K in 9 ps and then to 100 K, and relaxed it. r²SCAN at 500 eV (PAW, Γ point, dipole correction) then relaxed it for up to 12 steps, towards 0.12 eV/Å. Atoms tagged 0 stayed where the potentials put them, and those tagged 2 moved as one body. The undoped stacks' and crystalline oxides' values were calculated beforehand in the DFT code, with the same PAW files. A threshold shift is the vacuum step of a blank, which is the same stack with a layer of HfO₂, less this stack's.", "check_against_measurements": "This method missed its check: for six elements, differences between mean shifts were 0.32 V off, where 0.25 was allowed and predicting no change gives 0.44. That supports a large change's direction, and not its size. The other quantities are unchecked. No measured shift was compared for Th.", "limits": "There is no silicon channel, gate metal or fixed charge, and the layer was put at the interface by hand. The potentials have no explicit long-range electrostatics. PET-MAD's energies favour large dipoles more than r²SCAN's do, so it probably exaggerates differences between layers. The slab's free faces can set its gap. The melt's height is fixed by an assumed volume for each oxide, which the added thickness mostly repeats.", "note": "This is one small glass. Its step scatters from glass to glass by 0.6 to 1.2 V, depending on the layer, so only the mean of many is a prediction. A state's shares are as the DFT code divides it among the atoms, and another division would give other shares.", "zero_of_the_shifts": "The blank only adds HfO₂ to HfO₂, which should shift nothing, yet its vacuum step lies 0.26 ± 0.05 V from that of the stack with no layer, for an unknown cause. So the zero of these shifts is unsure by about that much, and those from the blank were mostly more negative than the measured ones.", "threshold_shift_of_all_cells_V": {"mean": -0.426, "standard_error": 0.066, "cells": 126, "mean_from_the_stack_with_no_layer": -0.151}, "r2SCAN": {"vacuum_step_hafnia_less_silica_eV": -1.13, "slab_gap_eV": 4.219, "highest_filled_state_shares": {"Si": 0.0, "O": 0.96, "Hf": 0.04, "Mg": 0.0, "Th": 0.0}, "lowest_empty_state_shares": {"Si": 0.03, "O": 0.51, "Hf": 0.07, "Mg": 0.05, "Th": 0.34}, "threshold_shift_V": -0.649, "largest_force_left_eV_per_angstrom": 0.104, "dopants": {"Mg": {"effective_coordination_number": 3.94, "oxygen_bond_angstrom": 1.979, "share_of_its_oxygens_on_Si": 0.25, "share_of_its_oxygens_on_Hf": 0.5}, "Th": {"effective_coordination_number": 5.68, "oxygen_bond_angstrom": 2.338, "share_of_its_oxygens_on_Si": 0.46, "share_of_its_oxygens_on_Hf": 0.42}}, "Si_O_Si_bridges": 41, "oxygens_on_one_Si": 14, "O_O_bonds": 0}, "structure_from_the_learned_potentials": {"cell_angstrom": [10.5, 10.5, 29.0], "elements": "Si O O Si O O O O O O O O O O Si O O O O Si O Si O Si O O O Si O O Si O Si Si O O O O O Si O O Si Si Si Si Si O O O O O O Si Si O O O Si Si Si Si O O O O O O Si Si O O O O O Hf O O Hf Hf O O O Hf Hf O Hf O Hf O O Hf O O O O O O O O O O Hf Hf O Hf O Hf Hf Hf O O Hf O O O O O O O O Hf O O O O O O Hf O O Hf O Hf Hf O Hf O Hf Hf Hf O O O O O Mg O O Th O O Th Th O Th Th Mg O Th O O O O O O", "tags": "0110000011001011011111110101001001100110111010111110011011000011000001101222211212122212221112222212212111211111211122111211212112221111222121221111111111111111111111", "positions_angstrom": [[5.218, 5.362, 7.847], [1.861, 7.987, 12.283], [8.34, 3.632, 9.285], [4.324, 3.213, 5.958], [1.137, 1.319, 5.774], [6.629, 0.207, 5.976], [0.399, 10.289, 7.928], [4.559, 6.758, 7.288], [2.929, 3.935, 9.752], [0.483, 10.362, 11.687], [2.836, 3.386, 5.316], [2.194, 7.564, 6.504], [0.996, 8.597, 9.85], [7.838, 1.337, 8.093], [1.56, 3.276, 9.219], [8.91, 6.147, 9.899], [4.456, 1.588, 6.086], [8.942, 8.825, 9.522], [5.433, 8.455, 13.224], [1.09, 6.504, 15.932], [5.247, 5.347, 9.433], [4.476, 9.774, 9.323], [4.26, 0.499, 10.42], [5.514, 1.108, 11.305], [0.028, 6.51, 5.355], [2.695, 6.243, 16.024], [10.154, 7.907, 7.509], [0.694, 8.752, 11.448], [5.563, 3.87, 5.082], [4.366, 4.037, 7.38], [0.902, 2.127, 15.574], [4.326, 9.26, 6.135], [7.028, 4.199, 5.784], [9.375, 4.861, 8.979], [9.861, 7.846, 11.746], [3.38, 8.829, 8.5], [7.637, 2.713, 5.992], [5.23, 8.697, 10.306], [4.128, 1.908, 15.457], [1.472, 2.885, 6.052], [3.275, 6.367, 10.784], [7.311, 7.773, 11.394], [6.05, 8.744, 11.742], [0.607, 7.782, 6.185], [4.002, 4.959, 10.406], [0.201, 0.11, 6.306], [8.705, 7.611, 10.61], [4.636, 4.249, 11.689], [7.091, 1.678, 14.796], [0.522, 6.242, 14.442], [6.418, 10.354, 11.915], [1.792, 2.91, 7.644], [9.182, 0.542, 5.995], [2.533, 6.481, 12.231], [7.956, 2.06, 9.536], [9.522, 5.233, 7.405], [6.553, 1.98, 10.393], [1.181, 1.949, 10.096], [10.381, 8.952, 8.741], [7.81, 1.194, 6.492], [5.103, 0.162, 6.528], [3.623, 8.076, 7.074], [0.351, 4.359, 9.444], [9.131, 1.27, 10.327], [5.194, 0.178, 8.136], [0.514, 9.245, 5.471], [6.644, 5.122, 7.079], [0.252, 3.848, 5.579], [9.777, 5.136, 5.818], [0.046, 1.378, 11.138], [1.69, 3.027, 14.466], [8.309, 4.967, 5.096], [9.068, 9.922, 18.053], [5.467, 8.533, 22.094], [5.468, 5.814, 21.909], [1.97, 7.069, 23.491], [1.969, 5.815, 21.909], [1.472, 2.449, 17.068], [8.823, 6.167, 19.834], [5.465, 1.813, 23.482], [7.298, 9.96, 20.198], [3.715, 0.52, 23.847], [0.684, 8.07, 16.364], [7.216, 9.651, 22.38], [0.217, 4.406, 22.397], [1.964, 3.288, 22.1], [3.698, 8.578, 18.643], [7.214, 2.961, 23.917], [8.964, 1.813, 23.485], [8.967, 3.292, 22.104], [5.468, 9.696, 18.351], [1.946, 0.672, 19.769], [5.16, 4.598, 14.94], [7.216, 8.215, 23.913], [1.96, 0.565, 21.896], [8.971, 5.82, 21.915], [8.964, 0.566, 21.896], [1.969, 8.535, 22.093], [8.914, 4.703, 18.43], [0.215, 2.96, 23.918], [5.465, 0.562, 21.895], [4.888, 1.722, 12.685], [3.717, 4.403, 22.389], [0.259, 3.625, 18.429], [5.069, 7.288, 17.781], [5.362, 5.937, 19.781], [3.718, 8.217, 23.912], [2.04, 5.927, 19.845], [7.177, 3.387, 18.629], [8.541, 5.585, 16.426], [3.813, 9.143, 15.657], [8.866, 2.079, 18.073], [5.468, 7.067, 23.492], [0.071, 7.173, 19.986], [3.721, 4.727, 20.332], [3.69, 9.924, 20.242], [7.214, 0.519, 23.852], [3.72, 5.772, 23.864], [9.889, 2.747, 15.42], [7.275, 1.939, 20.08], [3.551, 1.795, 19.288], [3.718, 9.652, 22.376], [7.168, 4.713, 20.279], [0.258, 4.651, 20.222], [7.218, 5.772, 23.87], [0.656, 0.524, 15.474], [8.968, 8.538, 22.102], [0.194, 9.878, 20.157], [8.938, 0.697, 19.742], [5.467, 3.288, 22.098], [0.225, 5.773, 23.872], [1.964, 1.813, 23.484], [0.148, 5.394, 16.763], [5.602, 0.68, 19.703], [7.002, 8.32, 17.76], [0.38, 1.945, 19.624], [0.219, 9.654, 22.378], [0.212, 0.519, 23.853], [8.97, 7.07, 23.498], [0.189, 8.467, 18.454], [7.217, 4.406, 22.394], [3.813, 7.232, 20.114], [3.715, 2.961, 23.913], [0.222, 8.216, 23.911], [5.446, 4.538, 18.317], [3.598, 6.26, 13.429], [1.913, 9.614, 16.054], [6.997, 9.751, 16.103], [8.959, 7.309, 17.949], [10.346, 4.351, 13.482], [8.398, 4.952, 14.48], [5.82, 1.92, 18.013], [8.649, 0.852, 16.161], [3.854, 3.123, 17.51], [1.981, 9.926, 18.11], [5.347, 0.194, 14.64], [3.728, 3.665, 13.555], [6.913, 3.653, 14.86], [7.052, 6.954, 16.223], [4.7, 6.961, 15.256], [1.696, 5.068, 12.346], [7.439, 3.945, 16.658], [2.08, 4.486, 18.407], [1.998, 7.407, 18.442], [10.312, 2.424, 12.335], [7.047, 7.193, 19.576]]}, "structure_after_r2SCAN": {"cell_angstrom": [10.5, 10.5, 29.0], "elements": "Si O O Si O O O O O O O O O O Si O O O O Si O Si O Si O O O Si O O Si O Si Si O O O O O Si O O Si Si Si Si Si O O O O O O Si Si O O O Si Si Si Si O O O O O O Si Si O O O O O Hf O O Hf Hf O O O Hf Hf O Hf O Hf O O Hf O O O O O O O O O O Hf Hf O Hf O Hf Hf Hf O O Hf O O O O O O O O Hf O O O O O O Hf O O Hf O Hf Hf O Hf O Hf Hf Hf O O O O O Mg O O Th O O Th Th O Th Th Mg O Th O O O O O O", "tags": "0110000011001011011111110101001001100110111010111110011011000011000001101222211212122212221112222212212111211111211122111211212112221111222121221111111111111111111111", "positions_angstrom": [[5.218, 5.362, 7.847], [1.954, 8.042, 12.213], [8.385, 3.64, 9.294], [4.324, 3.213, 5.958], [1.137, 1.319, 5.774], [6.629, 0.207, 5.976], [0.399, 10.289, 7.928], [4.559, 6.758, 7.288], [2.978, 3.989, 9.704], [0.537, 10.382, 11.649], [2.836, 3.386, 5.316], [2.194, 7.564, 6.504], [1.01, 8.58, 9.821], [7.838, 1.337, 8.093], [1.607, 3.307, 9.214], [8.969, 6.148, 9.918], [4.456, 1.588, 6.086], [8.95, 8.828, 9.527], [5.486, 8.507, 13.181], [1.246, 6.611, 15.736], [5.331, 5.358, 9.415], [4.49, 9.765, 9.314], [4.289, 0.485, 10.417], [5.564, 1.109, 11.261], [0.028, 6.51, 5.355], [2.837, 6.304, 15.876], [10.154, 7.907, 7.509], [0.748, 8.774, 11.417], [5.563, 3.87, 5.082], [4.366, 4.037, 7.38], [1.033, 2.272, 15.404], [4.326, 9.26, 6.135], [7.028, 4.199, 5.784], [9.411, 4.868, 8.98], [9.913, 7.877, 11.742], [3.38, 8.829, 8.5], [7.637, 2.713, 5.992], [5.29, 8.694, 10.265], [4.168, 2.049, 15.329], [1.472, 2.885, 6.052], [3.389, 6.431, 10.709], [7.356, 7.76, 11.402], [6.105, 8.761, 11.698], [0.607, 7.782, 6.185], [4.069, 4.992, 10.366], [0.201, 0.11, 6.306], [8.75, 7.616, 10.618], [4.74, 4.256, 11.606], [7.18, 1.802, 14.662], [0.694, 6.343, 14.242], [6.496, 10.363, 11.833], [1.792, 2.91, 7.644], [9.182, 0.542, 5.995], [2.624, 6.535, 12.146], [7.997, 2.066, 9.521], [9.522, 5.233, 7.405], [6.596, 2.003, 10.372], [1.254, 1.987, 10.109], [10.381, 8.952, 8.741], [7.81, 1.194, 6.492], [5.103, 0.162, 6.528], [3.623, 8.076, 7.074], [0.392, 4.381, 9.437], [9.191, 1.268, 10.272], [5.194, 0.178, 8.136], [0.514, 9.245, 5.471], [6.644, 5.122, 7.079], [0.252, 3.848, 5.579], [9.777, 5.136, 5.818], [0.088, 1.397, 11.108], [1.772, 3.166, 14.272], [8.309, 4.967, 5.096], [9.227, 10.09, 17.828], [5.62, 8.699, 21.867], [5.621, 5.98, 21.683], [2.123, 7.234, 23.264], [2.122, 5.981, 21.683], [1.617, 2.585, 16.886], [8.981, 6.32, 19.619], [5.618, 1.979, 23.256], [7.454, 10.114, 19.972], [3.868, 0.686, 23.621], [0.843, 8.181, 16.15], [7.369, 9.817, 22.153], [0.37, 4.572, 22.17], [2.117, 3.454, 21.874], [3.842, 8.75, 18.407], [7.366, 3.126, 23.69], [9.116, 1.979, 23.259], [9.119, 3.457, 21.878], [5.621, 9.863, 18.144], [2.089, 0.831, 19.554], [5.278, 4.69, 14.853], [7.369, 8.381, 23.687], [2.113, 0.73, 21.67], [9.124, 5.985, 21.689], [9.116, 0.732, 21.67], [2.122, 8.701, 21.866], [9.059, 4.857, 18.222], [0.367, 3.126, 23.692], [5.618, 0.728, 21.669], [4.946, 1.73, 12.635], [3.869, 4.569, 22.163], [0.378, 3.77, 18.224], [5.231, 7.448, 17.588], [5.52, 6.116, 19.561], [3.871, 8.382, 23.685], [2.191, 6.087, 19.623], [7.328, 3.546, 18.415], [8.689, 5.738, 16.213], [3.939, 9.255, 15.6], [9.015, 2.232, 17.877], [5.62, 7.233, 23.266], [0.231, 7.329, 19.776], [3.885, 4.876, 20.092], [3.825, 10.072, 20.018], [7.366, 0.684, 23.626], [3.873, 5.938, 23.638], [10.022, 2.902, 15.295], [7.41, 2.094, 19.869], [3.704, 1.946, 19.106], [3.87, 9.817, 22.149], [7.325, 4.872, 20.063], [0.387, 4.811, 20.006], [7.37, 5.938, 23.643], [0.812, 0.671, 15.251], [9.12, 8.704, 21.875], [0.345, 10.031, 19.942], [9.083, 0.853, 19.526], [5.62, 3.453, 21.871], [0.378, 5.938, 23.646], [2.116, 1.979, 23.257], [0.281, 5.537, 16.569], [5.734, 0.85, 19.485], [7.156, 8.473, 17.571], [0.525, 2.102, 19.431], [0.371, 9.819, 22.151], [0.365, 0.684, 23.626], [9.122, 7.236, 23.271], [0.339, 8.616, 18.251], [7.369, 4.571, 22.168], [3.964, 7.396, 19.878], [3.867, 3.127, 23.687], [0.374, 8.382, 23.685], [5.622, 4.737, 18.084], [3.698, 6.298, 13.324], [2.029, 9.755, 15.874], [7.147, 9.877, 15.911], [9.11, 7.472, 17.747], [10.434, 4.458, 13.29], [8.508, 5.103, 14.272], [5.943, 2.101, 17.802], [8.805, 0.978, 15.953], [3.992, 3.332, 17.366], [2.106, 10.084, 17.896], [5.43, 0.312, 14.627], [3.836, 3.724, 13.476], [7.04, 3.781, 14.693], [7.204, 7.098, 16.034], [4.86, 7.029, 15.135], [1.792, 5.121, 12.173], [7.606, 4.1, 16.46], [2.202, 4.635, 18.209], [2.145, 7.565, 18.232], [10.313, 2.423, 12.304], [7.204, 7.353, 19.381]]}, "run_times": ["melt and quench of 2 cells with the learned potential PET-MAD, 64 runs (166 atoms): 3,061 to 6,061 s each on 4 vCPUs (AMD EPYC, Intel Xeon).", "r²SCAN relaxation, 127 runs (166 atoms): 162 to 914 s each on 16 vCPUs (AMD EPYC, Intel Xeon).", "HSE06 single point, 4 runs (166 atoms): 492 to 948 s each on 16 vCPUs (AMD EPYC, Intel Xeon)."]}